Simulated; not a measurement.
{"formula": "InAl3P4", "space_group": "P-43m", "property": "relaxed structure and formation energy", "method": {"name": "r²SCAN", "program": "dft", "known_error": "On compounds other than oxides and halides in our tests, it missed measured formation enthalpies by 0.06 eV per atom and volumes by 1.6% on average. Its competing phases and elements may have used one too. Put on one zero, their energies agreed within 0.13 meV per atom in nine of ten, but about one magnetic run in fifty ended in another state."}, "notes": ["A learned potential took the relaxation's first steps, and DFT finished it. No distortion of lower symmetry was looked for, except any that an order of spins or orbitals brings, so the crystal may be unstable against one.", "The hull is built from a list of measured and predicted phases of these elements, in the same method. Most of those were relaxed by a learned potential and then loosely by DFT, which in a few left the potential's cell as it was.", "Our list of phases has no other structure of this formula, so none was compared.", "The gap in r²SCAN is typically 20 to 30% too narrow, by our tests."], "values": {"formation_energy_eV_per_atom": -0.642, "energy_above_hull_meV_per_atom": 12, "cohesive_energy_eV_per_atom": 3.98, "band_gap_eV": 2.05, "gap_is_direct": true, "least_direct_gap_eV": 2.05, "density_g_per_cm3": 3.05, "volume_Å3_per_atom": 21.72, "magnetic_order": "none", "dimensions_of_bonding": 3, "is_polar": false, "nearest_neighbours_Å": {"Al–P": 2.38, "In–P": 2.52}, "neighbours": {"In": "4 P at 2.52 Å [InP₄ tetrahedron]", "Al": "4 P at 2.38 Å [AlP₄ tetrahedron, angles 105 to 112°]", "P": "3 Al at 2.38 Å and 1 In at 2.52 Å"}, "shortest_distances_of_other_pairs_Å": {"In–Al": 3.95, "Al–Al": 3.95}, "lowest_mixture_of_other_formulas": [{"formula": "AlP", "space_group": "F-43m", "share_of_atoms": 0.75, "formation_energy_eV_per_atom": -0.746, "structure_is_from": "the Materials Project"}, {"formula": "InP", "space_group": "F-43m", "share_of_atoms": 0.25, "formation_energy_eV_per_atom": -0.378, "structure_is_from": "the Materials Project"}], "energy_above_that_mixture_meV_per_atom": 12}, "structure": {"cell": {"a": 5.58}, "sites": [["In", "1a", 0, 0, 0], ["Al", "3c", 0, 0.5, 0.5], ["P", "4e", 0.261, 0.261, 0.261]], "relaxed_in": "r²SCAN", "before_relaxation": {"source": "an ordered model of a disordered alloy, made by putting other elements into a structure from the Materials Project or the Crystallography Open Database and relaxing it with the learned potential PET-OMat", "space_group": "P-43m", "cell": {"a": 5.61}, "sites": [["In", "1a", 0, 0, 0], ["Al", "3c", 0, 0.5, 0.5], ["P", "4e", 0.2614, 0.2614, 0.2614]]}}, "notes_on_the_results": {"notes": ["Through its 4 P, In shares corners with 12 Al. Through its 4 P, Al shares corners with 4 In and 8 Al (Al–P–Al 112°).", "The formation energy is relative to tetragonal In, fcc Al and black P (measured enthalpies usually start from red P or else from white P, which lies higher).", "No moments survive from a start with parallel spins.", "The band gap is direct, at Γ."]}, "run_times": {"relaxation_and_ground_state": ["The learned potential PET-MAD, first guess at the structure, which DFT may not use (8 atoms): 8 s on 4 vCPUs (AMD EPYC).", "r²SCAN single point, 2 runs (8 atoms): 5 s (256 k-points) and 8 s (54 k-points, spin-polarised) on 4 vCPUs (AMD EPYC).", "r²SCAN relaxation (8 atoms, 54 k-points, 2 steps): 7 s on 4 vCPUs (AMD EPYC).", "r²SCAN single point with band energies, 2 runs (8 atoms, 54 k-points): 5 s (bands at 36 k-points) and 5 s (bands at 2 k-points) on 4 vCPUs (AMD EPYC).", "Together these used 2.5 vCPU-minutes."]}}